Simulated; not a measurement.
{"formula": "Fe7Sn8", "space_group": "P2/m", "property": "relaxed structure and formation energy", "method": {"name": "r²SCAN", "program": "dft", "known_error": "On magnetic metals in our tests, it missed measured formation enthalpies by 0.08 eV per atom and volumes by 2% on average. Its competing phases and elements may have used one too. Put on one zero, their energies agreed within 0.13 meV per atom in nine of ten, but about one magnetic run in fifty ended in another state."}, "notes": ["A learned potential took the relaxation's first steps, and DFT finished it. No distortion of lower symmetry was looked for, except any that an order of spins or orbitals brings, so the crystal may be unstable against one.", "The values with spin–orbit coupling rest on a further run, with no atom moved and the spins started along c. All the others leave it out.", "The hull is built from a list of measured and predicted phases of these elements, in the same method. Most of those were relaxed by a learned potential and then loosely by DFT, which in a few left the potential's cell as it was.", "In our tests the cohesive energies of 22 transition metals missed by 0.4 eV per atom on average, and a compound carries its elements' errors in proportion.", "The states at the Fermi level are averaged over about 0.1 eV.", "A label such as Fe1 counts that element's sites, in the structure's order.", "The formation energy is relative to ferromagnetic bcc Fe and grey Sn.", "Our list of phases has no other structure of this formula, so none was compared.", "r²SCAN puts the magnetic metals Cr, Fe and Co too low in energy beside many of their compounds, so one that has been made can seem unstable, most of all where that element is among its competing phases. In our tests, the formation energies of CoSb, Co₂P, Zr₂Co, HfCo₂, FeGe, FeSi and Cr₃Si lay about 0.1 to 0.2 eV per atom above measured ones, but those of Pt's alloys with Cr or Fe (CrPt₃, FePt, FePt₃ and Fe₃Pt) lay about as far below. r²SCAN puts grey tin, the reference for Sn, about 0.1 eV per atom too far below white tin, the metal (against the real difference in Mehl et al., arXiv:2010.07168). So a metal's formation energy can be about 0.1 eV too high for each Sn atom, as our fit to measured intermetallics also finds, with a wide scatter. That changes its energy above the hull only where elemental Sn is a competing phase.", "r²SCAN can give a metal moments that are too large, or that the real one lacks, and can choose the wrong order."], "values": {"formation_energy_eV_per_atom": 0.129, "energy_above_hull_meV_per_atom": 129, "cohesive_energy_eV_per_atom": 3.79, "band_gap_eV": 0.0, "states_at_fermi_level_per_eV_per_atom": 0.42, "unenhanced_sommerfeld_coefficient_mJ_per_K2_per_mol_of_atoms": 1.0, "density_g_per_cm3": 8.05, "volume_Å3_per_atom": 18.43, "magnetic_order": "ferromagnetic", "kind_of_order_is_decided_in_this_method": true, "net_moment_μB_per_formula_unit": 16.91, "formation_energy_with_spin_orbit_eV_per_atom": 0.131, "band_gap_with_spin_orbit_eV": 0.0, "states_at_fermi_level_with_spin_orbit_per_eV_per_atom": 0.44, "dimensions_of_bonding": 3, "is_polar": false, "nearest_neighbours_Å": {"Fe–Sn": 2.61}, "neighbours": {"Fe1 and Fe2": "6 Sn at 2.64 to 2.69 Å and 4 Fe at 2.66 to 2.82 Å", "Fe3": "6 Sn (2 at 2.64 and 4 at 2.69 Å) and 2 Fe at 2.68 Å", "Fe4": "7 Sn at 2.61 to 3.04 Å and 4 Fe (2 at 2.63, 1 at 2.80 and 1 at 2.82 Å)", "Fe5": "7 Sn at 2.62 to 2.92 Å and 3 Fe (2 at 2.63 and 1 at 2.68 Å)", "Sn1": "6 Fe at 2.61 to 2.92 Å and 2 Sn at 3.01 Å", "Sn2": "5 Fe (2 at 2.69, 2 at 2.77 and 1 at 2.83 Å) and 4 Sn (1 at 2.99, 1 at 3.19 and 2 at 3.33 Å)", "Sn3": "7 Fe at 2.68 to 2.87 Å and 3 Sn (1 at 3.16, 1 at 3.19 and 1 at 3.47 Å)", "Sn4": "5 Fe at 2.62 to 3.04 Å and 7 Sn at 3.01 to 3.55 Å"}, "lowest_mixture_of_other_formulas": [{"formula": "Sn", "share_of_atoms": 0.533}, {"formula": "Fe", "share_of_atoms": 0.467}], "energy_above_that_mixture_meV_per_atom": 129}, "structure": {"cell": {"a": 5.315, "b": 4.329, "c": 12.117, "beta": 97.47}, "sites": [["Fe", "1a", 0, 0, 0], ["Fe", "1d", 0.5, 0, 0], ["Fe", "1f", 0, 0.5, 0.5], ["Fe", "2m", 0.3074, 0, 0.2063], ["Fe", "2n", 0.1317, 0.5, 0.2935], ["Sn", "2m", 0.187, 0, 0.8085], ["Sn", "2m", 0.2417, 0, 0.4345], ["Sn", "2n", 0.2699, 0.5, 0.0724], ["Sn", "2n", 0.3722, 0.5, 0.6668]], "relaxed_in": "r²SCAN", "before_relaxation": {"source": "a guess, made by putting other elements into another crystal's structure, and relaxing or resizing it with learned potentials", "space_group": "P2/m", "cell": {"a": 5.314, "b": 4.325, "c": 12.227, "beta": 97.68}, "sites": [["Fe", "1a", 0, 0, 0], ["Fe", "1d", 0.5, 0, 0], ["Fe", "1f", 0, 0.5, 0.5], ["Fe", "2m", 0.3064, 0, 0.2053], ["Fe", "2n", 0.1291, 0.5, 0.2941], ["Sn", "2m", 0.1882, 0, 0.8091], ["Sn", "2m", 0.2418, 0, 0.432], ["Sn", "2n", 0.2708, 0.5, 0.074], ["Sn", "2n", 0.3713, 0.5, 0.6658]]}}, "notes_on_the_results": {"notes": ["The relaxed crystal is itself among the listed phases, one built by analogy with a form of Ni₇Sn₈."]}, "run_times": {"relaxation_and_ground_state": ["The learned potential PET-OMat, first guess at the structure, which DFT may not use (15 atoms): 11 s on 4 vCPUs (AMD EPYC).", "r²SCAN single point (15 atoms, 40 k-points, spin-polarised): 26 s on 4 vCPUs (AMD EPYC).", "r²SCAN single point, 42 runs: from 9 s (15 atoms, 180 k-points, light settings) to 1.9 min (30 atoms, 168 k-points, spin-polarised) on 16 vCPUs (AMD EPYC), summing to 29 min.", "r²SCAN relaxation, 7 runs (spin-polarised): from 41 s (15 atoms, 144 k-points, 6 steps) to 3.0 min (30 atoms, 72 k-points, 5 steps) on 16 vCPUs (AMD EPYC), summing to 13 min.", "r²SCAN single point with band energies (15 atoms, 336 k-points, bands at 257 k-points, spin-polarised): 75 s on 16 vCPUs (AMD EPYC).", "r²SCAN single point with density of states (15 atoms, 80 k-points, 640-point k-mesh for the density of states, spin-polarised): 40 s on 16 vCPUs (AMD EPYC).", "r²SCAN+SOC single point with density of states (15 atoms, 80 k-points, 640-point k-mesh for the density of states): 11 min on 16 vCPUs (AMD EPYC).", "Together these used 15 vCPU-hours."]}}